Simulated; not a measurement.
{"formula": "FeCoNi3", "space_group": "Cmcm", "property": "plasma frequency and Fermi velocity", "method": {"name": "r²SCAN", "program": "The DFT code and BoltzTraP2 26.3.1", "known_error": "In our tests on 28 metals, its plasma frequencies missed the measured ones by 13% in the median and were mostly too high, most of all in the magnets Fe and FeSn, at 1.7 and 2.6 times the measured."}, "notes": ["BoltzTraP2 interpolated the bands from 6048 irreducible k-points. The sums over the Fermi surface are at 300 K, without spin–orbit coupling. The plasma frequency is Drude's, unscreened. All electrons are taken to have one mean free path λ, which isn't calculated. Correlations that make electrons heavier are left out.", "These are the figures of the magnetic order that is given, and can change much with that order.", "The remaining notes are on the crystal's structure and ground state.", "r²SCAN puts the magnetic metals Cr, Fe and Co too low in energy beside many of their compounds, so one that has been made can seem unstable, most of all where that element is among its competing phases.", "r²SCAN can give a metal moments that are too large, or that the real one lacks, and can choose the wrong order."], "values": {"plasma_frequency_eV": 6.35, "rms_fermi_velocity_1e5_m_per_s": 5.33, "resistivity_times_mean_free_path_1e-16_ohm_m2": 8.9, "lowest_plasma_frequency_eV": 6.3, "highest_plasma_frequency_eV": 6.43, "resistivity_times_mean_free_path_along_best_axis_1e-16_ohm_m2": 8.23, "resistivity_times_mean_free_path_along_worst_axis_1e-16_ohm_m2": 9.81, "spin_polarisation_of_current_percent": 72}, "structure": {"cell": {"a": 3.563, "b": 17.365, "c": 3.497}, "sites": [["Fe", "4c", 0, 0.1496, 0.25], ["Co", "4c", 0, 0.9508, 0.25], ["Ni", "4c", 0, 0.3508, 0.25], ["Ni", "4c", 0, 0.5494, 0.25], ["Ni", "4c", 0, 0.7496, 0.25]], "relaxed_in": "r²SCAN", "starting_structure": "a calculated one from the Alexandria database"}, "ground_state": {"method": "r²SCAN", "program": "dft", "energy_above_hull_meV_per_atom": 25, "magnetic_order": "ferromagnetic"}, "notes_on_the_results": {"notes": ["The plasma frequency is 6.43 eV along a, 6.32 along c and 6.30 along b, with a root mean square of 6.35.", "The resistivity times λ is 8.23 × 10⁻¹⁶ Ω m² along a, 8.79 along c and 9.81 along b, with a harmonic mean of 8.90.", "The mean plasma frequency is 5.90 eV for the majority spin and 2.36 eV for the minority spin, which add in squares. In these sums the two spins have 0.14 and 0.45 states per eV and atom, with root-mean-square velocities of 10.3 and 2.25 × 10⁵ m/s. With one relaxation time, the current's spin polarisation is 72%, in favour of the majority spin."]}, "run_times": {"this_property": ["r²SCAN single point with band energies, 33 runs (10 atoms, 800 k-points, spin-polarised): from 23 s (bands at 279 k-points) to 45 s (bands at 320 k-points) on 16 vCPUs (AMD EPYC), summing to 18 min.", "BoltzTraP2, band interpolation and Boltzmann transport, 4 runs (10 atoms): from 31 s (24 bands, 330 irreducible k-points) to 59 s (24 bands, 2,210 irreducible k-points) on 4 vCPUs (AMD EPYC), summing to 2.9 min.", "BoltzTraP2, band interpolation and Boltzmann transport (10 atoms, 24 bands, 6,048 irreducible k-points): 2.5 min on 32 vCPUs (AMD EPYC).", "Together these used 6.2 vCPU-hours."]}}